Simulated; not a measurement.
{"formula": "Al4C3", "space_group": "R-3m", "property": "point defect", "of": {"defect": "C on Al's site", "site": ["Al", "6c", 0, 0, 0.1301]}, "method": {"name": "DD-RSH-CAM supercell at one k-point, with the atoms held where r²SCAN left them after a search in PBEsol, and corrected for its size", "program": "VASP 6.6.1, with our DFT code for the band gap and the permittivities, and pydefect 0.10.1 for the correction", "known_error": "This sort of defect wasn't checked systematically, but donors' levels deeper than 0.1 eV were 0.4 eV from measured ones on average, and anion vacancies' 0.2 eV."}, "notes": ["Only the nearest neighbours are listed, so longer bonds may be left out.", "The remaining notes are on the crystal's structure and ground state.", "The gap in r²SCAN is typically 20 to 30% too narrow, by our tests."], "caution": "Some of these results are doubtful; see the notes after them.", "values": {"host_band_gap_eV": 2.32, "stable_charges": [1, 0], "transition_levels": [{"charges": "+1/0", "above_valence_band_eV": 2.04, "below_conduction_band_eV": 0.27}]}, "structure": {"cell": {"a": 3.337, "c": 24.948}, "sites": [["Al", "6c", 0, 0, 0.1301], ["Al", "6c", 0, 0, 0.2935], ["C", "3a", 0, 0, 0], ["C", "6c", 0, 0, 0.2168]], "relaxed_in": "r²SCAN", "starting_structure": "a measured one from the Crystallography Open Database"}, "ground_state": {"method": "r²SCAN", "program": "our DFT code", "energy_above_hull_meV_per_atom": 0, "magnetic_order": "none"}, "notes_on_the_results": {"notes": ["Charges from +1 to −1 were calculated, in a supercell of 63 atoms whose images lie 9.8 Å apart. There, at one k-point, VASP relaxed nine defect structures with PBEsol, and then, with r²SCAN, the best at each charge that the defect held. A relaxation stops, often at its first step in the second functional, once it is predicted to gain under 4 meV more in the first or 8 meV in the second, and that gain is counted. One that runs out of steps may have up to 50 meV left. The size correction (after Kumagai and Oba) uses a static permittivity of 15.3 to 17.1 by axis. Of two sites it is on the one that is lowest at a charge of +1, by 0.12 eV in PBEsol. Its other charges were started only there, and on another site its levels may differ.", "VASP then ran DD-RSH-CAM on three of the defect's structures and on the perfect cell, with the atoms held. Those are the states that were stable in r²SCAN or might become so, and the hybrid hasn't tested any other charge. The valence-band top is the perfect cell's highest level, moved by r²SCAN's step from its k-point to the true top, and the gap of 2.3 eV is DD-RSH-CAM's by our DFT code. DD-RSH-CAM's share of exact exchange falls from 100% at short range to 14% at long range, which is the inverse of the crystal's electronic permittivity, and is half way between at 0.4 Å.", "As the Fermi level rises through the gap, the defect's charge goes from +1 to 0. (+1/0) lies 2.04 eV above the valence-band top and 0.27 eV below the conduction-band bottom. No negative state was found to be stable in the gap (though the crossing (0/−1) lies only 0.41 eV inside the conduction band).", "Counting from the valence-band top, the study from r²SCAN's energies, in HSE06's gap of 2.2 eV, has (+1/0) at 1.93 eV. That puts (+1/0) 0.23 eV below HSE06's conduction-band bottom.", "At a charge of +1, it has 3 C at 1.54 Å, where Al had 4 C at 1.96 to 2.16 Å, and lies 0.3 Å off the site. At a charge of 0, with one unpaired electron and 57% of the atoms' spin on one C, it has 3 C at 1.56 Å, where Al had 4 C at 1.96 to 2.16 Å, and lies 0.3 Å off the site."]}, "run_times": {"this_property": ["Our DFT code, r²SCAN DFPT permittivity and Born charges with their ground state (7 atoms, 256 k-points, 256-point k-mesh for the field's response in a reduced basis): 16 s on 16 vCPUs (AMD EPYC).", "Our DFT code, RPA@r²SCAN dielectric matrix at one q-point with its ground state (7 atoms, 16 k-points, 720 empty bands, 150 eV screening cutoff): 12 s on 4 vCPUs (Intel Xeon).", "Our DFT code, DD-RSH-CAM single point (7 atoms, 121 k-points): 12 s on 16 vCPUs (Intel Xeon).", "Our DFT code, DD-RSH-CAM's screened stand-in single point with band energies (7 atoms, 121 k-points, bands at 3 k-points): 17 s on 16 vCPUs (Intel Xeon).", "Our DFT code, r²SCAN single point (7 atoms, 121 k-points): 3 s on 4 vCPUs (AMD EPYC).", "Our DFT code, HSE06 single point with band energies (7 atoms, 121 k-points, bands at 3 k-points): 17 s on 16 vCPUs (AMD EPYC).", "Our DFT code, r²SCAN single point with band energies (7 atoms, 432 k-points, bands at 4 k-points): 2 s on 4 vCPUs (AMD EPYC).", "Our DFT code, r²SCAN DFPT Γ-point phonons, permittivity and Born charges with their ground state (7 atoms, 256 k-points, 256-point k-mesh for the field's response in a reduced basis): 94 s on 16 vCPUs (Intel Xeon).", "pydefect, finite-size charge corrections, 11 runs: 2 to 3 s each on 4 vCPUs, summing to 26 s.", "Its runs, timed or not, include those on the perfect crystal, and the semilocal search for the defect's structures."]}}